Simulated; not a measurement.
{"formula": "AlSiO3(OH)", "space_group": "P2_1/c", "property": "infrared spectrum", "method": {"name": "r²SCAN, from the harmonic vibrations at Γ and the Born charges", "program": "dft", "known_error": "In our tests of r²SCAN on 200 measured infrared and Raman lines of 41 crystals, half of the frequencies were within 1.6% and nine in ten within 7%, soft ones worst, but no intensity was compared with a measurement."}, "notes": ["By symmetry, the optical modes are 21Ag + 21Bg, seen in Raman spectra alone; and 20Au + 19Bu, seen in infrared spectra alone.", "Only a few kinds of bond are examined in naming a mode's motion, so it may also stretch others.", "The lines are at their harmonic, transverse frequencies. Stability away from Γ wasn't calculated. Intensities are areas, averaged over directions and for a mole of the formula as it's written. A relative one has the largest as 100, and is null where symmetry forbids the line. Brackets give the direction of the field that is absorbed. Only the main shares of the kinetic energy are given.", "Harmonic stretches of bonds to H lie several per cent above the real ones.", "The remaining notes are on the crystal's structure and ground state.", "The measured crystal that matches it was made under high pressure, and may be only metastable at normal pressure.", "The gap in r²SCAN is typically 20 to 30% too narrow, by our tests."], "structure": {"cell": {"a": 7.002, "b": 4.373, "c": 9.185, "beta": 129.99}, "sites": [["Al", "4e", 0.1397, 0.029, 0.4353], ["H", "4e", 0.1373, 0.5359, 0.6878], ["Si", "4e", 0.4076, 0.0265, 0.8199], ["O", "4e", 0.1307, 0.7037, 0.7592], ["O", "4e", 0.1376, 0.1945, 0.6243], ["O", "4e", 0.3734, 0.1886, 0.9796], ["O", "4e", 0.3938, 0.7007, 0.1535]], "relaxed_in": "r²SCAN", "starting_structure": "a measured one from the Crystallography Open Database"}, "values": {"infrared_active_lines": 39, "strongest_line_cm-1": 2962, "its_intensity_km_per_mol": 1527, "total_intensity_km_per_mol": 7725, "highest_polar_longitudinal_frequency_cm-1": 3045, "lines": [{"frequency_cm-1": 204, "symmetry": "Ag", "relative_intensity": null, "raman_active": true, "kinetic_energy": "O 44%, Al 28%, Si 28%"}, {"frequency_cm-1": 240, "symmetry": "Ag", "relative_intensity": null, "raman_active": true, "kinetic_energy": "O 79%, Si 16%"}, {"frequency_cm-1": 243, "symmetry": "Bu (⊥ b)", "relative_intensity": 14, "raman_active": false, "kinetic_energy": "O 55%, Si 26%, Al 17%"}, {"frequency_cm-1": 243, "symmetry": "Bg", "relative_intensity": null, "raman_active": true, "kinetic_energy": "O 48%, Si 46%"}, {"frequency_cm-1": 272, "symmetry": "Au (∥ b)", "relative_intensity": 2, "raman_active": false, "kinetic_energy": "O 45%, Si 37%, Al 18%"}, {"frequency_cm-1": 276, "symmetry": "Ag", "relative_intensity": null, "raman_active": true, "kinetic_energy": "O 43%, Si 37%, Al 18%"}, {"frequency_cm-1": 287, "symmetry": "Bg", "relative_intensity": null, "raman_active": true, "kinetic_energy": "O 60%, Si 22%, Al 17%"}, {"frequency_cm-1": 308, "symmetry": "Bu (⊥ b)", "relative_intensity": 2, "raman_active": false, "kinetic_energy": "O 58%, Si 21%, Al 19%"}, {"frequency_cm-1": 308, "symmetry": "Au (∥ b)", "relative_intensity": 0, "raman_active": false, "kinetic_energy": "O 53%, Al 33%"}, {"frequency_cm-1": 316, "symmetry": "Au (∥ b)", "relative_intensity": 1, "raman_active": false, "kinetic_energy": "O 41%, Al 32%, Si 25%"}, {"frequency_cm-1": 325, "symmetry": "Au (∥ b)", "relative_intensity": 4, "raman_active": false, "kinetic_energy": "O 77%, Al 21%"}, {"frequency_cm-1": 329, "symmetry": "Bg", "relative_intensity": null, "raman_active": true, "kinetic_energy": "Al 51%, O 38%"}, {"frequency_cm-1": 337, "symmetry": "Bu (⊥ b)", "relative_intensity": 1, "raman_active": false, "kinetic_energy": "O 48%, Al 36%"}, {"frequency_cm-1": 342, "symmetry": "Bg", "relative_intensity": null, "raman_active": true, "kinetic_energy": "O 51%, Al 35%"}, {"frequency_cm-1": 347, "symmetry": "Ag", "relative_intensity": null, "raman_active": true, "kinetic_energy": "O 46%, Al 38%"}, {"frequency_cm-1": 356, "symmetry": "Bg", "relative_intensity": null, "raman_active": true, "kinetic_energy": "O 74%, Al 24%"}, {"frequency_cm-1": 374, "symmetry": "Ag", "relative_intensity": null, "raman_active": true, "kinetic_energy": "Al 49%, O 46%"}, {"frequency_cm-1": 378, "symmetry": "Bu (⊥ b)", "relative_intensity": 0, "raman_active": false, "kinetic_energy": "O 74%, Si 16%"}, {"frequency_cm-1": 387, "symmetry": "Au (∥ b)", "relative_intensity": 1, "raman_active": false, "kinetic_energy": "O 77%, Al 17%"}, {"frequency_cm-1": 414, "symmetry": "Ag", "relative_intensity": null, "raman_active": true, "kinetic_energy": "O 47%, Al 43%"}, {"frequency_cm-1": 441, "symmetry": "Bg", "relative_intensity": null, "raman_active": true, "kinetic_energy": "O 47%, Si 27%, Al 26%"}, {"frequency_cm-1": 445, "symmetry": "Bu (⊥ b)", "relative_intensity": 22, "raman_active": false, "kinetic_energy": "O 65%, Al 32%"}, {"frequency_cm-1": 445, "symmetry": "Au (∥ b)", "relative_intensity": 9, "raman_active": false, "kinetic_energy": "Al 39%, O 37%, Si 24%"}, {"frequency_cm-1": 446, "symmetry": "Bg", "relative_intensity": null, "raman_active": true, "kinetic_energy": "O 52%, Al 41%"}, {"frequency_cm-1": 448, "symmetry": "Ag", "relative_intensity": null, "raman_active": true, "kinetic_energy": "O 75%, Si 16%"}, {"frequency_cm-1": 452, "symmetry": "Au (∥ b)", "relative_intensity": 12, "raman_active": false, "kinetic_energy": "O 63%, Si 19%, Al 16%"}, {"frequency_cm-1": 459, "symmetry": "Bu (⊥ b)", "relative_intensity": 15, "raman_active": false, "kinetic_energy": "O 48%, Al 42%"}, {"frequency_cm-1": 474, "symmetry": "Bg", "relative_intensity": null, "raman_active": true, "kinetic_energy": "O 63%, Si 21%"}, {"frequency_cm-1": 483, "symmetry": "Ag", "relative_intensity": null, "raman_active": true, "kinetic_energy": "O 68%, Si 17%"}, {"frequency_cm-1": 483, "symmetry": "Au (∥ b)", "relative_intensity": 0, "raman_active": false, "kinetic_energy": "O 65%, Si 22%"}, {"frequency_cm-1": 489, "symmetry": "Bg", "relative_intensity": null, "raman_active": true, "kinetic_energy": "O 63%, Al 26%"}, {"frequency_cm-1": 497, "symmetry": "Ag", "relative_intensity": null, "raman_active": true, "kinetic_energy": "O 54%, Si 23%, Al 22%"}, {"frequency_cm-1": 512, "symmetry": "Au (∥ b)", "relative_intensity": 40, "raman_active": false, "kinetic_energy": "O 71%, Si 15%"}, {"frequency_cm-1": 519, "symmetry": "Bu (⊥ b)", "relative_intensity": 10, "raman_active": false, "kinetic_energy": "O 83%"}, {"frequency_cm-1": 526, "symmetry": "Ag", "relative_intensity": null, "raman_active": true, "kinetic_energy": "O 90%"}, {"frequency_cm-1": 528, "symmetry": "Bg", "relative_intensity": null, "raman_active": true, "kinetic_energy": "O 64%, Si 29%"}, {"frequency_cm-1": 532, "symmetry": "Au (∥ b)", "relative_intensity": 5, "raman_active": false, "kinetic_energy": "O 72%, Al 20%"}, {"frequency_cm-1": 543, "symmetry": "Bg", "relative_intensity": null, "raman_active": true, "kinetic_energy": "O 77%, Si 19%"}, {"frequency_cm-1": 548, "symmetry": "Bu (⊥ b)", "relative_intensity": 13, "raman_active": false, "kinetic_energy": "O 64%, Al 28%"}, {"frequency_cm-1": 550, "symmetry": "Ag", "relative_intensity": null, "raman_active": true, "kinetic_energy": "O 63%, Al 29%"}, {"frequency_cm-1": 553, "symmetry": "Au (∥ b)", "relative_intensity": 1, "raman_active": false, "kinetic_energy": "O 81%"}, {"frequency_cm-1": 565, "symmetry": "Bu (⊥ b)", "relative_intensity": 54, "raman_active": false, "kinetic_energy": "O 59%, Al 27%"}, {"frequency_cm-1": 592, "symmetry": "Bu (⊥ b)", "relative_intensity": 15, "raman_active": false, "kinetic_energy": "O 65%, Al 20%"}, {"frequency_cm-1": 602, "symmetry": "Bg", "relative_intensity": null, "raman_active": true, "kinetic_energy": "O 88%"}, {"frequency_cm-1": 608, "symmetry": "Ag", "relative_intensity": null, "raman_active": true, "kinetic_energy": "O 78%, Si 18%"}, {"frequency_cm-1": 621, "symmetry": "Ag", "relative_intensity": null, "raman_active": true, "kinetic_energy": "O 76%"}, {"frequency_cm-1": 624, "symmetry": "Au (∥ b)", "relative_intensity": 0, "raman_active": false, "kinetic_energy": "O 77%, Al 15%"}, {"frequency_cm-1": 630, "symmetry": "Bu (⊥ b)", "relative_intensity": 19, "raman_active": false, "kinetic_energy": "O 78%, Si 18%"}, {"frequency_cm-1": 634, "symmetry": "Au (∥ b)", "relative_intensity": 0, "raman_active": false, "kinetic_energy": "O 94%"}, {"frequency_cm-1": 635, "symmetry": "Bu (⊥ b)", "relative_intensity": 6, "raman_active": false, "kinetic_energy": "O 79%, Si 19%", "motion": "stretches Si–O"}, {"frequency_cm-1": 651, "symmetry": "Bg", "relative_intensity": null, "raman_active": true, "kinetic_energy": "O 84%"}, {"frequency_cm-1": 654, "symmetry": "Ag", "relative_intensity": null, "raman_active": true, "kinetic_energy": "O 63%, Si 24%"}, {"frequency_cm-1": 662, "symmetry": "Bu (⊥ b)", "relative_intensity": 9, "raman_active": false, "kinetic_energy": "O 57%, Si 31%", "motion": "stretches Si–O"}, {"frequency_cm-1": 692, "symmetry": "Au (∥ b)", "relative_intensity": 7, "raman_active": false, "kinetic_energy": "O 69%, Si 24%", "motion": "stretches Si–O"}, {"frequency_cm-1": 707, "symmetry": "Bg", "relative_intensity": null, "raman_active": true, "kinetic_energy": "O 80%, Al 16%"}, {"frequency_cm-1": 707, "symmetry": "Ag", "relative_intensity": null, "raman_active": true, "kinetic_energy": "O 69%, Si 16%"}, {"frequency_cm-1": 719, "symmetry": "Bg", "relative_intensity": null, "raman_active": true, "kinetic_energy": "O 73%"}, {"frequency_cm-1": 730, "symmetry": "Bu (⊥ b)", "relative_intensity": 2, "raman_active": false, "kinetic_energy": "O 97%"}, {"frequency_cm-1": 776, "symmetry": "Ag", "relative_intensity": null, "raman_active": true, "kinetic_energy": "O 76%, Si 21%", "motion": "stretches Si–O"}, {"frequency_cm-1": 781, "symmetry": "Au (∥ b)", "relative_intensity": 30, "raman_active": false, "kinetic_energy": "O 80%, Si 17%", "motion": "stretches Si–O"}, {"frequency_cm-1": 798, "symmetry": "Bu (⊥ b)", "relative_intensity": 25, "raman_active": false, "kinetic_energy": "O 53%, Si 44%", "motion": "stretches Si–O"}, {"frequency_cm-1": 822, "symmetry": "Ag", "relative_intensity": null, "raman_active": true, "kinetic_energy": "O 68%, Si 30%", "motion": "stretches Si–O"}, {"frequency_cm-1": 823, "symmetry": "Au (∥ b)", "relative_intensity": 1, "raman_active": false, "kinetic_energy": "O 64%, Si 27%", "motion": "stretches Si–O"}, {"frequency_cm-1": 827, "symmetry": "Bg", "relative_intensity": null, "raman_active": true, "kinetic_energy": "O 80%, Si 17%"}, {"frequency_cm-1": 853, "symmetry": "Au (∥ b)", "relative_intensity": 3, "raman_active": false, "kinetic_energy": "O 63%, Si 20%", "motion": "stretches Si–O"}, {"frequency_cm-1": 880, "symmetry": "Bu (⊥ b)", "relative_intensity": 11, "raman_active": false, "kinetic_energy": "O 91%", "motion": "stretches Si–O"}, {"frequency_cm-1": 888, "symmetry": "Ag", "relative_intensity": null, "raman_active": true, "kinetic_energy": "O 96%", "motion": "stretches Si–O"}, {"frequency_cm-1": 890, "symmetry": "Bg", "relative_intensity": null, "raman_active": true, "kinetic_energy": "O 51%, Si 44%", "motion": "stretches Si–O"}, {"frequency_cm-1": 933, "symmetry": "Bg", "relative_intensity": null, "raman_active": true, "kinetic_energy": "O 87%", "motion": "stretches Si–O"}, {"frequency_cm-1": 1087, "symmetry": "Ag", "relative_intensity": null, "raman_active": true, "kinetic_energy": "H 92%", "motion": "turns OH groups"}, {"frequency_cm-1": 1102, "symmetry": "Au (∥ b)", "relative_intensity": 3, "raman_active": false, "kinetic_energy": "H 89%", "motion": "turns OH groups"}, {"frequency_cm-1": 1105, "symmetry": "Bu (⊥ b)", "relative_intensity": 11, "raman_active": false, "kinetic_energy": "H 93%", "motion": "turns OH groups"}, {"frequency_cm-1": 1110, "symmetry": "Bg", "relative_intensity": null, "raman_active": true, "kinetic_energy": "H 92%", "motion": "turns OH groups"}, {"frequency_cm-1": 1254, "symmetry": "Ag", "relative_intensity": null, "raman_active": true, "kinetic_energy": "H 94%", "motion": "turns OH groups"}, {"frequency_cm-1": 1256, "symmetry": "Au (∥ b)", "relative_intensity": 16, "raman_active": false, "kinetic_energy": "H 92%", "motion": "turns OH groups"}, {"frequency_cm-1": 1263, "symmetry": "Bg", "relative_intensity": null, "raman_active": true, "kinetic_energy": "H 93%", "motion": "turns OH groups"}, {"frequency_cm-1": 1272, "symmetry": "Bu (⊥ b)", "relative_intensity": 3, "raman_active": false, "kinetic_energy": "H 92%", "motion": "turns OH groups"}, {"frequency_cm-1": 2950, "symmetry": "Bu (⊥ b)", "relative_intensity": 38, "raman_active": false, "kinetic_energy": "H 94%", "motion": "stretches O–H"}, {"frequency_cm-1": 2962, "symmetry": "Au (∥ b)", "relative_intensity": 100, "raman_active": false, "kinetic_energy": "H 94%", "motion": "stretches O–H"}, {"frequency_cm-1": 2964, "symmetry": "Bg", "relative_intensity": null, "raman_active": true, "kinetic_energy": "H 94%", "motion": "stretches O–H"}, {"frequency_cm-1": 2966, "symmetry": "Ag", "relative_intensity": null, "raman_active": true, "kinetic_energy": "H 94%", "motion": "stretches O–H"}]}, "ground_state": {"method": "r²SCAN", "program": "dft", "energy_above_hull_meV_per_atom": 63, "magnetic_order": "none"}, "notes_on_the_results": {"notes": ["The Born charges, as means over directions and each element's atoms, are 3.01 for Al, 0.77 for H, 3.76 for Si and −1.89 for O. A line's dipole needn't follow from the mean Born charges, since their principal values run from 0.36 to 1.53 for H and from −2.61 to −1.32 for O."]}, "run_times": {"this_property": ["r²SCAN DFPT Γ-point phonons, permittivity and Born charges with their ground state (28 atoms, 48 k-points, further k-points of its own for the field's response): 70 s on 16 vCPUs (Intel Xeon)."]}}